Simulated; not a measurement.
{"formula": "V3W6Mo", "space_group": "P-1", "property": "plasma frequency and Fermi velocity", "method": {"name": "r²SCAN", "program": "The DFT code and BoltzTraP2 26.3.1", "known_error": "In our tests on 28 metals, its plasma frequencies missed the measured ones by 13% in the median and were mostly too high, most of all in the magnets Fe and FeSn, at 1.7 and 2.6 times the measured."}, "caution": "Some of these results are doubtful; see the notes after them.", "structure": {"cell": {"a": 2.716, "b": 9.191, "c": 12.685, "alpha": 105.62, "beta": 94.16, "gamma": 95.55}, "sites": [["V", "2i", 0.1028, 0.1234, 0.1756], ["V", "2i", 0.2996, 0.1228, 0.7751], ["V", "2i", 0.2999, 0.3768, 0.5241], ["W", "2i", 0.0978, 0.6251, 0.6727], ["W", "2i", 0.0992, 0.8729, 0.4245], ["W", "2i", 0.1008, 0.3736, 0.9232], ["W", "2i", 0.3025, 0.8777, 0.0268], ["W", "2i", 0.3053, 0.6266, 0.277], ["W", "2i", 0.4995, 0.1242, 0.3732], ["Mo", "2i", 0.4984, 0.6291, 0.8741]], "relaxed_in": "r²SCAN", "starting_structure": "a calculated one from the Alexandria database"}, "values": {"plasma_frequency_eV": null, "rms_fermi_velocity_1e5_m_per_s": null, "resistivity_times_mean_free_path_1e-16_ohm_m2": null}, "ground_state": {"method": "r²SCAN", "program": "dft", "energy_above_hull_meV_per_atom": 23, "magnetic_order": "none"}, "notes_on_the_results": {"notes": ["The sums over the Fermi surface are at 300 K, without spin–orbit coupling. The plasma frequency is Drude's, unscreened. All electrons are taken to have one mean free path λ, which isn't calculated. Correlations that make electrons heavier are left out. The figures below failed a check, so they are only a guide, and aren't given as values.", "The plasma frequency is 6.43 eV at 4° from a, 5.34 at 10° from [01−1] and 5.20 at 21° from the normal to the ac plane, with a root mean square of 5.69. The root-mean-square velocity is 6.49 × 10⁵ m/s. On their own k-mesh, these sums have 0.44 states per eV and atom at the Fermi level.", "The resistivity times λ is 8.62 × 10⁻¹⁶ Ω m² at 4° from a, 11.9 at 4° from [01−1] and 12.8 at 23° from [011], with a harmonic mean of 10.8.", "These figures aren't quite converged: between the two densest k-meshes that were used, the lowest, the middle and the highest plasma frequency differ by 0.32, 0.20 and 0.10 eV, and their root mean square by 3%.", "These figures fail our check of the slopes at some points, where the interpolated ones are about 7% too shallow."]}, "run_times": {"this_property": ["r²SCAN single point with band energies, 24 runs (20 atoms, 168 k-points): from 44 s (bands at 681 k-points) to 89 s (bands at 680 k-points) on 16 vCPUs, summing to 28 min.", "BoltzTraP2, band interpolation and Boltzmann transport, 4 runs (20 atoms): from 6 s (13 bands, 133 irreducible k-points) to 43 s (14 bands, 2,882 irreducible k-points) on 4 vCPUs (Intel Xeon), summing to 70 s.", "BoltzTraP2, band interpolation and Boltzmann transport (20 atoms, 14 bands, 8,162 irreducible k-points): 2.6 min on 32 vCPUs (AMD EPYC).", "Together these used 8.8 vCPU-hours."]}}